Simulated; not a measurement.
{"formula": "CaRh3Si2", "space_group": "Imma", "property": "Bader charges", "method": {"name": "r²SCAN, with Bader's analysis of the density", "program": "our DFT code", "known_error": "In our tests on over 100 crystals, our DFT code's and VASP's mean charges of an element differed by 0.01 e in the median, and by about 0.3 e at most, in perchlorates, where our DFT code's match a calculation with all the electrons."}, "notes": ["Sites are numbered by element in the order of the structure's list, and are given only where an element's atoms differ by 0.05 e or more.", "A Bader charge is not an oxidation state: in a salt it's usually smaller, and in an alloy it also counts how the atoms share the space.", "Our own script averages the atoms' charges, and gives any maximum of the density on a bond between two like atoms of a non-metal or metalloid to those atoms.", "Electrons between the atoms, as in an electride, count as an atom's unless the density has a maximum there."], "caution": "The crystal's structure or ground state is in some doubt; see the notes after the results.", "values": {"mean_charges_e": {"Ca": 1.43, "Rh": -0.9, "Si": 0.64}, "charges_of_unlike_sites_e": {"Rh1": -0.81, "Rh2": -0.95}, "mean_basin_volumes_Å3": {"Ca": 13.2, "Rh": 19.5, "Si": 11.8}}, "structure": {"cell": {"a": 7.028, "b": 9.691, "c": 5.592}, "sites": [["Ca", "4e", 0, 0.25, 0.7188], ["Rh", "4c", 0.25, 0.25, 0.25], ["Rh", "8f", 0.2844, 0, 0], ["Si", "8h", 0, 0.0775, 0.198]], "relaxed_in": "r²SCAN", "starting_structure": "a calculated one, made by putting other elements into a structure from the Materials Project or the Crystallography Open Database and relaxing it with the learned potential PET-OMat"}, "ground_state": {"method": "r²SCAN", "program": "our DFT code", "energy_above_hull_meV_per_atom": 0, "magnetic_order": "none"}, "notes_on_the_results": {"notes": ["The remaining notes are on the crystal's structure and ground state.", "Learned potentials relaxed some other structures of this formula and put them higher, and DFT didn't calculate them, so one may still be lower."]}, "run_times": {"this_property": ["Our DFT code, r²SCAN single point with Bader charges (12 atoms, 576 k-points): 16 s on 16 vCPUs (AMD EPYC)."]}}